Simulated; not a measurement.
{"material": "amorphous SiO₂/largely crystalline HfO₂ with an oxide layer of 50% Dy and 50% Mg", "family": "dipole layers between amorphous silica and largely crystalline hafnia", "design": {"dopant": "Mg", "codopant": "Dy", "share": 50}, "added_cations_1e14_per_cm2": {"Dy": 3.63, "Mg": 3.63}, "method": "Learned potentials made this structure. NEP89 quenched the two films, and PET-MAD relaxed them, and then, with every mass set to 25 u, melted the middle of the stack at 5000 K, held it at 3200 K for 4.5 ps, cooled it to 1400 K in 9 ps and then to 100 K, and relaxed it. r²SCAN in our DFT code at 500 eV (PAW, Γ point, dipole correction) then relaxed it for up to 12 steps, towards 0.12 eV/Å. Atoms tagged 0 stayed where the potentials put them, and those tagged 2 moved as one body. The undoped stacks' and crystalline oxides' values were calculated beforehand in our DFT code, with the same PAW files. A threshold shift is the vacuum step of a blank, which is the same stack with a layer of HfO₂, less this stack's. The learned potential is poor for open 4f shells, so it melted Y in place of Dy, and only the DFT relaxation tells the two apart. There Dy is trivalent, with its 4f electrons held in the core, so their levels are left out of the gap.", "check_against_measurements": "This method missed its check: for six elements, differences between mean shifts were 0.32 V off, where 0.25 was allowed and predicting no change gives 0.44. That supports a large change's direction, and not its size. The other quantities are unchecked. Measured with Dy alone, in other stacks: about −0.25 V from a 1 nm cap, of which an unknown share reached the interface (Van Elshocht et al., Journal of Vacuum Science and Technology B 27, 209, 2009).", "limits": "There is no silicon channel, gate metal or fixed charge, and the layer was put at the interface by hand. The potentials have no explicit long-range electrostatics. PET-MAD's energies favour large dipoles more than r²SCAN's do, so it probably exaggerates differences between layers. The slab's free faces can set its gap. The melt's height is fixed by an assumed volume for each oxide, which the added thickness mostly repeats.", "note": "This is one small glass. Its step scatters from glass to glass by 0.6 to 1.2 V, depending on the layer, so only the mean of many is a prediction. A state's shares are as our DFT code divides it among the atoms, and another division would give other shares.", "caution": "Some of these results are doubtful; see the notes after them.", "zero_of_the_shifts": "The blank only adds HfO₂ to HfO₂, which should shift nothing, yet its vacuum step lies 0.26 ± 0.05 V from that of the stack with no layer, for an unknown cause. So the zero of these shifts is unsure by about that much, and those from the blank were mostly more negative than the measured ones.", "threshold_shift_of_all_cells_V": {"mean": -0.388, "standard_error": 0.078, "cells": 128, "mean_from_the_stack_with_no_layer": -0.124}, "r2SCAN": {"vacuum_step_hafnia_less_silica_eV": -2.195, "slab_gap_eV": 3.165, "highest_filled_state_shares": {"Si": 0.04, "O": 0.95, "Hf": 0.0, "Dy": 0.0, "Mg": 0.01}, "lowest_empty_state_shares": {"Si": 0.0, "O": 0.39, "Hf": 0.61, "Dy": 0.0, "Mg": 0.0}, "threshold_shift_V": 0.802, "largest_force_left_eV_per_angstrom": 0.275, "dopants": {"Dy": {"effective_coordination_number": 4.97, "oxygen_bond_angstrom": 2.266, "share_of_its_oxygens_on_Si": 0.29, "share_of_its_oxygens_on_Hf": 0.71}, "Mg": {"effective_coordination_number": 3.69, "oxygen_bond_angstrom": 1.978, "share_of_its_oxygens_on_Si": 0.69, "share_of_its_oxygens_on_Hf": 0.31}}, "Si_O_Si_bridges": 42, "oxygens_on_one_Si": 12, "O_O_bonds": 0}, "structure_from_the_learned_potentials": {"cell_angstrom": [10.5, 10.5, 29.0], "elements": "Si O O O O O O O O O Si Si O Si O O O O O Si O O Si Si Si O O Si O O O O O Si Si Si Si O O O Si O Si O O Si O Si O O O O O O O Si Si O O Si O Si Si O O Si O O O O O Si Hf Hf O Hf Hf O O O Hf O Hf O O O O O O O O O O O Hf Hf O O O O O O O O O O O Hf O O O Hf O Hf Hf O Hf O O Hf O Hf Hf O O Hf O O Hf O O Hf Hf O Hf O O O Hf O Hf O O Hf O Dy Dy Mg O O O Mg Mg O Dy O O O Mg O Dy O", "tags": "010010000000111110100001100110100011110101010110101010110010011000011110111212122212222222211122112221121221121212111212122211122111212111121221111111111111111111", "positions_angstrom": [[1.001, 0.464, 6.466], [0.662, 9.371, 10.517], [0.733, 9.462, 5.84], [10.414, 1.648, 6.125], [2.826, 8.937, 12.145], [9.079, 9.995, 8.804], [3.467, 5.588, 7.678], [7.79, 6.24, 5.478], [2.524, 7.428, 5.853], [0.857, 7.606, 7.791], [3.625, 1.691, 6.93], [9.263, 5.832, 6.061], [0.113, 2.972, 12.272], [4.39, 9.437, 11.93], [9.088, 0.814, 12.558], [5.496, 1.098, 15.541], [7.901, 6.832, 11.573], [1.061, 4.887, 8.028], [3.324, 2.942, 12.154], [0.24, 6.236, 8.421], [2.949, 3.075, 7.417], [9.174, 3.035, 8.158], [0.988, 7.881, 6.189], [0.164, 4.286, 13.204], [4.126, 3.369, 10.781], [4.939, 6.402, 5.53], [7.831, 2.153, 6.1], [2.972, 3.689, 13.549], [10.318, 6.372, 10.016], [4.55, 7.909, 7.61], [4.78, 1.965, 10.238], [6.599, 3.22, 8.158], [0.977, 0.293, 8.072], [2.572, 4.368, 8.291], [10.415, 1.439, 11.856], [0.057, 10.445, 9.386], [9.049, 5.806, 10.918], [7.402, 9.149, 10.691], [10.41, 6.859, 5.468], [5.479, 8.192, 12.216], [3.802, 6.824, 6.645], [7.767, 2.376, 10.358], [9.294, 2.764, 6.534], [8.251, 4.807, 9.946], [5.089, 1.95, 6.262], [6.622, 7.775, 11.145], [2.953, 3.999, 9.805], [7.906, 3.385, 9.135], [5.273, 4.399, 11.091], [3.947, 0.714, 8.163], [6.583, 2.552, 13.414], [9.305, 6.053, 7.685], [10.436, 1.313, 10.244], [6.349, 5.993, 7.64], [1.733, 4.746, 13.317], [6.666, 2.14, 14.991], [7.565, 9.588, 9.134], [6.233, 4.165, 5.703], [0.487, 8.812, 13.344], [6.339, 5.727, 6.033], [6.504, 0.295, 8.908], [4.96, 0.593, 9.408], [1.281, 9.474, 12.062], [2.498, 0.951, 6.018], [7.126, 8.416, 8.115], [6.422, 2.822, 6.571], [9.533, 4.225, 5.809], [9.694, 5.372, 12.41], [5.798, 7.125, 9.922], [4.324, 4.422, 14.068], [4.532, 9.838, 10.345], [5.906, 7.376, 8.345], [1.584, 2.891, 19.346], [7.32, 5.569, 18.272], [1.714, 9.294, 17.753], [8.775, 7.059, 23.103], [5.286, 8.537, 19.406], [1.771, 8.313, 21.519], [3.46, 9.625, 19.779], [1.774, 0.339, 21.713], [3.524, 9.725, 22.002], [5.274, 8.313, 21.521], [5.527, 5.21, 15.575], [0.027, 5.909, 23.526], [3.524, 3.102, 23.474], [8.774, 5.587, 21.717], [0.024, 8.349, 23.475], [5.272, 3.063, 21.517], [7.02, 3.101, 23.473], [7.023, 8.352, 23.478], [3.525, 0.662, 23.527], [0.138, 0.078, 15.814], [5.164, 9.45, 17.631], [6.488, 3.494, 15.869], [3.524, 4.474, 22.002], [0.024, 9.724, 22.005], [3.79, 7.101, 19.252], [6.637, 5.736, 13.995], [0.025, 3.101, 23.471], [7.023, 0.662, 23.532], [1.774, 3.064, 21.517], [6.966, 9.605, 19.949], [0.076, 4.157, 19.794], [3.525, 5.912, 23.529], [3.368, 4.059, 19.762], [8.773, 8.314, 21.521], [5.276, 0.338, 21.713], [0.0, 0.22, 18.066], [3.024, 10.2, 15.662], [5.273, 5.588, 21.714], [5.35, 4.672, 18.046], [7.024, 9.724, 22.007], [10.408, 6.815, 15.972], [1.776, 7.059, 23.101], [5.462, 2.984, 19.321], [7.093, 1.926, 18.972], [8.872, 2.812, 19.224], [8.773, 0.337, 21.718], [7.99, 1.215, 15.262], [5.275, 1.809, 23.101], [9.175, 6.702, 18.627], [8.774, 1.81, 23.102], [5.273, 7.059, 23.103], [7.022, 5.912, 23.527], [6.792, 7.214, 19.264], [3.44, 0.118, 17.562], [0.014, 1.508, 19.751], [0.025, 0.662, 23.528], [1.775, 1.811, 23.1], [0.043, 9.215, 19.786], [8.74, 9.655, 17.856], [1.936, 8.216, 19.442], [7.022, 4.475, 22.002], [4.239, 1.702, 18.505], [0.025, 4.475, 22.002], [8.856, 4.347, 17.749], [7.167, 4.304, 19.902], [7.045, 6.371, 16.456], [8.576, 8.429, 19.424], [1.777, 5.589, 21.71], [10.481, 5.591, 17.517], [3.52, 8.352, 23.472], [8.773, 3.063, 21.518], [3.317, 5.465, 18.131], [10.165, 3.992, 14.718], [7.021, 10.076, 16.392], [8.396, 6.81, 14.652], [5.966, 4.351, 12.812], [1.76, 1.426, 17.803], [1.209, 0.584, 12.417], [4.761, 0.138, 12.878], [7.318, 1.522, 11.938], [3.885, 0.924, 14.368], [2.554, 2.504, 14.609], [1.301, 8.786, 15.416], [1.484, 6.519, 18.52], [9.653, 1.956, 17.5], [1.587, 4.127, 17.552], [9.213, 10.38, 14.284], [8.051, 8.885, 14.896], [0.675, 2.388, 15.869], [3.822, 6.054, 16.361]]}, "structure_after_r2SCAN": {"cell_angstrom": [10.5, 10.5, 29.0], "elements": "Si O O O O O O O O O Si Si O Si O O O O O Si O O Si Si Si O O Si O O O O O Si Si Si Si O O O Si O Si O O Si O Si O O O O O O O Si Si O O Si O Si Si O O Si O O O O O Si Hf Hf O Hf Hf O O O Hf O Hf O O O O O O O O O O O Hf Hf O O O O O O O O O O O Hf O O O Hf O Hf Hf O Hf O O Hf O Hf Hf O O Hf O O Hf O O Hf Hf O Hf O O O Hf O Hf O O Hf O Dy Dy Mg O O O Mg Mg O Dy O O O Mg O Dy O", "tags": "010010000000111110100001100110100011110101010110101010110010011000011110111212122212222222211122112221121221121212111212122211122111212111121221111111111111111111", "positions_angstrom": [[1.001, 0.464, 6.466], [0.758, 9.454, 10.408], [0.733, 9.462, 5.84], [10.414, 1.648, 6.125], [2.876, 9.17, 12.23], [9.079, 9.995, 8.804], [3.467, 5.588, 7.678], [7.79, 6.24, 5.478], [2.524, 7.428, 5.853], [0.857, 7.606, 7.791], [3.625, 1.691, 6.93], [9.263, 5.832, 6.061], [-0.07, 2.894, 12.55], [4.468, 9.48, 11.844], [8.96, 0.685, 12.316], [5.656, 1.257, 15.344], [8.014, 6.931, 11.536], [1.061, 4.887, 8.028], [3.376, 2.821, 12.005], [0.24, 6.236, 8.421], [2.949, 3.075, 7.417], [9.174, 3.035, 8.158], [0.988, 7.881, 6.189], [0.224, 4.338, 13.205], [4.144, 3.318, 10.646], [4.939, 6.402, 5.53], [7.831, 2.153, 6.1], [3.08, 3.668, 13.342], [10.355, 6.383, 10.018], [4.55, 7.909, 7.61], [4.841, 1.909, 10.194], [6.599, 3.22, 8.158], [0.977, 0.293, 8.072], [2.572, 4.368, 8.291], [10.269, 1.462, 11.81], [0.045, 10.517, 9.356], [9.093, 5.822, 10.901], [7.354, 9.185, 10.695], [10.41, 6.859, 5.468], [5.451, 8.176, 12.181], [3.802, 6.824, 6.645], [7.764, 2.397, 10.371], [9.294, 2.764, 6.534], [8.259, 4.82, 9.971], [5.089, 1.95, 6.262], [6.639, 7.776, 11.145], [2.89, 3.941, 9.79], [7.906, 3.385, 9.135], [5.253, 4.402, 10.831], [3.947, 0.714, 8.163], [6.643, 2.578, 13.161], [9.305, 6.053, 7.685], [10.441, 1.403, 10.204], [6.349, 5.993, 7.64], [1.809, 4.684, 13.08], [6.846, 2.245, 14.729], [7.565, 9.588, 9.134], [6.233, 4.165, 5.703], [0.418, 8.736, 13.056], [6.339, 5.727, 6.033], [6.504, 0.295, 8.908], [4.958, 0.543, 9.368], [1.283, 9.564, 11.955], [2.498, 0.951, 6.018], [7.126, 8.416, 8.115], [6.422, 2.822, 6.571], [9.533, 4.225, 5.809], [9.738, 5.395, 12.407], [5.855, 7.093, 9.924], [4.442, 4.435, 13.72], [4.492, 9.745, 10.233], [5.906, 7.376, 8.345], [1.725, 2.692, 18.84], [7.49, 5.32, 17.695], [1.885, 9.104, 17.266], [8.916, 6.807, 22.558], [5.433, 8.226, 18.872], [1.913, 8.061, 20.974], [3.61, 9.356, 19.257], [1.916, 0.086, 21.169], [3.665, 9.473, 21.458], [5.415, 8.061, 20.976], [5.648, 5.295, 15.132], [0.168, 5.657, 22.982], [3.665, 2.85, 22.929], [8.916, 5.334, 21.172], [0.165, 8.097, 22.931], [5.414, 2.81, 20.972], [7.161, 2.849, 22.928], [7.165, 8.099, 22.933], [3.667, 0.41, 22.982], [0.286, -0.091, 15.428], [5.313, 9.257, 17.152], [6.767, 3.663, 15.513], [3.666, 4.222, 21.458], [0.165, 9.472, 21.46], [3.876, 6.834, 18.791], [6.698, 5.839, 13.542], [0.166, 2.848, 22.927], [7.164, 0.41, 22.987], [1.916, 2.812, 20.973], [7.096, 9.337, 19.389], [0.207, 3.911, 19.317], [3.666, 5.659, 22.985], [3.495, 3.866, 19.263], [8.914, 8.061, 20.976], [5.417, 0.085, 21.168], [0.188, -0.012, 17.655], [3.226, 10.138, 15.224], [5.414, 5.336, 21.169], [5.428, 4.52, 17.548], [7.165, 9.472, 21.462], [10.511, 6.889, 15.416], [1.917, 6.806, 22.556], [5.586, 2.813, 18.774], [7.191, 1.724, 18.26], [9.006, 2.61, 18.707], [8.914, 0.085, 21.173], [8.165, 1.319, 14.978], [5.416, 1.557, 22.556], [9.308, 6.487, 17.953], [8.915, 1.557, 22.558], [5.415, 6.807, 22.558], [7.164, 5.66, 22.982], [6.952, 6.909, 18.804], [3.59, -0.081, 17.146], [0.174, 1.268, 19.299], [0.166, 0.409, 22.983], [1.916, 1.558, 22.556], [0.203, 8.941, 19.284], [8.935, 9.479, 17.442], [2.072, 7.942, 18.906], [7.164, 4.222, 21.457], [4.31, 1.489, 18.155], [0.166, 4.222, 21.457], [9.047, 4.127, 17.258], [7.318, 4.042, 19.354], [7.203, 6.361, 16.016], [8.727, 8.136, 18.886], [1.918, 5.336, 21.166], [10.61, 5.397, 16.735], [3.661, 8.1, 22.928], [8.914, 2.811, 20.974], [3.392, 5.252, 17.606], [10.443, 4.21, 14.811], [7.176, 10.282, 16.276], [8.448, 6.993, 14.228], [6.17, 4.328, 12.429], [1.904, 1.233, 17.319], [1.079, 0.634, 12.411], [5.102, 0.239, 12.582], [7.081, 1.288, 11.756], [4.136, 1.001, 14.105], [2.756, 2.513, 14.441], [1.499, 8.66, 14.981], [1.573, 6.336, 17.851], [9.82, 1.737, 17.076], [1.724, 3.913, 17.052], [9.257, 10.327, 14.042], [7.982, 8.993, 14.686], [0.837, 2.159, 15.488], [3.926, 6.074, 15.929]]}, "notes_on_the_results": {"known_limit": "Where our DFT code holds a lanthanide's 4f shell in the core, it uses pslibrary's PAW files with an added f projector. That projector was set by agreement with VASP, so a repeat in VASP isn't wholly independent. "}, "run_times": ["melt and quench of 2 cells with the learned potential PET-MAD, 64 runs (162 atoms): 2,444 to 7,464 s each on 4 vCPUs (AMD EPYC, Intel Xeon).", "r²SCAN relaxation in our DFT code, 128 runs (162 atoms): 111 to 1,557 s each on 16 vCPUs (AMD EPYC, Intel Xeon).", "HSE06 single point in our DFT code, 4 runs (162 atoms): 434 to 1,188 s each on 16 vCPUs (AMD EPYC, Intel Xeon)."]}